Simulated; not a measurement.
{"formula": "Al4SnO7", "space_group": "Pmn2_1", "property": "point defect", "of": {"defect": "O vacancy", "site": ["O", "4b", 0.1479, 0.1957, 0.6646]}, "method": {"name": "DD-RSH-CAM supercell at one k-point, with the atoms held where r²SCAN left them after a search in PBEsol, and corrected for its size", "program": "VASP 6.6.1, with our DFT code for the band gap and the permittivities, and pydefect 0.10.1 for the correction", "known_error": "Seven anion vacancies' levels were 0.2 eV from measured ones on average."}, "notes": ["VASP then ran DD-RSH-CAM on four of the defect's structures and on the perfect cell, with the atoms held. Those are the states that were stable in r²SCAN or might become so, and the hybrid hasn't tested any other charge. The valence-band top is the perfect cell's highest level, moved by r²SCAN's step from its k-point to the true top, and the gap of 6.2 eV is DD-RSH-CAM's by our DFT code. These values leave out spin–orbit coupling, which narrows the ground state's gap by 0.02 eV. DD-RSH-CAM's share of exact exchange falls from 100% at short range to 33% at long range, which is the inverse of the crystal's electronic permittivity, and is half way between at 0.4 Å.", "Only the nearest neighbours are listed, so longer bonds may be left out.", "In our tests on nine oxides of Zn, Cd or main-group metals, DD-RSH-CAM's gap was always wider than the measured one, by 0.7 eV on average. So this gap may be too wide, and levels may lie nearer one edge or both than is given.", "The remaining notes are on the crystal's structure and ground state.", "The gap in r²SCAN is typically 20 to 30% too narrow, by our tests."], "caution": "Some of these results are doubtful; see the notes after them.", "structure": {"cell": {"a": 12.64, "b": 5.177, "c": 4.966}, "sites": [["Al", "4b", 0.1207, 0.1699, 0], ["Al", "4b", 0.2443, 0.6732, 0.0139], ["Sn", "2a", 0, 0.6663, 0.3401], ["O", "2a", 0, 0.3104, 0.1005], ["O", "4b", 0.1237, 0.8375, 0.0835], ["O", "4b", 0.1479, 0.1957, 0.6646], ["O", "4b", 0.2199, 0.3643, 0.1676]], "relaxed_in": "r²SCAN", "starting_structure": "a calculated one from the Alexandria database"}, "values": {"host_band_gap_eV": 6.22, "stable_charges": [2, 0], "further_charges_may_be_stable": true, "transition_levels": [{"charges": "+2/0", "above_valence_band_eV": 3.64, "below_conduction_band_eV": 2.57}]}, "ground_state": {"method": "r²SCAN", "program": "our DFT code", "energy_above_hull_meV_per_atom": 110, "magnetic_order": "none"}, "notes_on_the_results": {"notes": ["Charges from +2 to 0 were calculated, in a supercell of 96 atoms whose images lie 10.4 Å apart. There, at one mean-value k-point, away from Γ, VASP relaxed ten defect structures with PBEsol, and then, with r²SCAN, the best at each charge that the defect held. A relaxation stops, often at its first step in the second functional, once it is predicted to gain under 4 meV more in the first or 8 meV in the second, and that gain is counted. One that runs out of steps may have up to 50 meV left. The size correction (after Kumagai and Oba) uses a static permittivity of 5.7 to 8.5 by axis. Of three sites it is on the one that is lowest at a charge of +2, by 0.88 and 2.06 eV in PBEsol. Its other charges were started only there, and on another site its levels may differ. Of the four sites that O has, only three were calculated.", "As the Fermi level rises through the gap, the defect's charge goes from +2 to 0. (+2/0) lies 3.64 eV above the valence-band top and 2.57 eV below the conduction-band bottom. It takes more than one electron at once (negative U), and there the charge +1 lies 1.18 eV higher. No negative state was found to be stable in the gap.", "Counting from the valence-band top, the study from r²SCAN's energies, in HSE06's gap of 4.7 eV, has (+2/0) at 2.65 eV. That puts (+2/0) 2.02 eV below HSE06's conduction-band bottom.", "At a charge of +2, one Al atom nearby moves 1.3 Å away from the site, and then has 4 O at 1.73 to 1.86 Å, while one other Al atom moves 0.8 Å away from the site. At a charge of 0, its 2 nearest Al (at first 1.70 Å away) move about 0.2 Å inwards.", "No run was made at a negative charge, since the search stops where PBEsol shows no level of the defect's own for more electrons, so such a state isn't ruled out."]}, "run_times": {"this_property": ["Our DFT code, r²SCAN DFPT permittivity and Born charges with their ground state (24 atoms, 32 k-points, further k-points of its own for the field's response): 15 s on 16 vCPUs (AMD EPYC).", "Our DFT code, RPA@r²SCAN dielectric matrix at one q-point with its ground state (24 atoms, 4 k-points, 1,356 empty bands, 150 eV screening cutoff): 2.0 min on 16 vCPUs (AMD EPYC).", "Our DFT code, DD-RSH-CAM single point (24 atoms, 18 k-points): 99 s on 16 vCPUs (AMD EPYC).", "Our DFT code, DD-RSH-CAM's screened stand-in single point with band energies (24 atoms, 18 k-points, bands at 1 k-point): 72 s on 16 vCPUs (AMD EPYC).", "Our DFT code, r²SCAN single point (24 atoms, 32 k-points): 14 s on 4 vCPUs (AMD EPYC).", "Our DFT code, HSE06 single point with band energies (24 atoms, 18 k-points, bands at 1 k-point): 74 s on 16 vCPUs (AMD EPYC).", "Our DFT code, r²SCAN single point with band energies (24 atoms, 64 k-points, bands at 4 k-points): 19 s on 4 vCPUs (AMD EPYC).", "Our DFT code, r²SCAN DFPT Γ-point phonons, permittivity and Born charges with their ground state (24 atoms, 32 k-points, further k-points of its own for the field's response): 62 s on 16 vCPUs (AMD EPYC).", "pydefect, finite-size charge corrections, 17 runs: 2 to 6 s each on 4 vCPUs, summing to 47 s.", "Its runs, timed or not, include those on the perfect crystal, and the semilocal search for the defect's structures."]}}